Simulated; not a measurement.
{"formula": "Sc3IrSi3", "space_group": "Pnma", "property": "Mössbauer parameters", "of": {"nucleus": "193Ir"}, "method": {"name": "r²SCAN", "program": "dft", "known_error": "These runs use's own PAW data, which differ from the ground state's."}, "notes": ["Spin–orbit coupling is left out, which can move the gradients at and beside Ir. In our tests it moved some heavy elements' by next to nothing, and Bi's in Bi₂Se₃ by over half.", "The line was fitted to shifts from −2.26 to +0.26 mm/s, so one outside that range may be further off."], "values": {"sites": {"Ir": {"isomer_shift_mm_per_s": 0.3, "quadrupole_splitting_mm_per_s": 0.91, "Vzz_1e21_V_per_m2": 5.59, "asymmetry": 0.6, "Vzz_axis": "at 81° to its shortest bond (to Si)"}}}, "structure": {"cell": {"a": 11.626, "b": 4.036, "c": 10.161}, "sites": [["Sc", "4c", 0.02, 0.25, 0.1223], ["Sc", "4c", 0.1023, 0.25, 0.419], ["Sc", "4c", 0.2996, 0.25, 0.158], ["Ir", "4c", 0.177, 0.25, 0.8887], ["Si", "4c", 0.0453, 0.25, 0.6936], ["Si", "4c", 0.3217, 0.25, 0.5125], ["Si", "4c", 0.3417, 0.25, 0.7487]], "relaxed_in": "r²SCAN", "starting_structure": "a calculated one from the Materials Project"}, "ground_state": {"method": "r²SCAN", "program": "dft", "energy_above_hull_meV_per_atom": 0, "magnetic_order": "none"}, "notes_on_the_results": {"notes": ["The parameters are for atoms at rest. Velocities are for the γ ray of 73 keV. The splitting has the sign of eQVzz, for the ground level's tabulated quadrupole moment Q of +751 mb (Stone, IAEA, INDC(NDS)-0833, 2021).", "At Ir, a coarser mesh of k-points changes the quadrupole splitting by 0.05 mm/s.", "By Löwdin's projections in the DFT code, Ir's d orbitals hold 8.11 electrons, and dxy + dx²−y² − (dxz + dyz)/2 − dz² is 0.00, with z along the axis of Vzz. These counts move charge from anions to cations, so they compare only between sites with like neighbours, and to about 0.03 electron. A positive imbalance makes Vzz more positive, but uneven p orbitals, which aren't counted, often outweigh it.", "The isomer shift is against Ir metal, from the density at the nucleus by a straight line that is fitted to the measured shifts of 7 sites. So few sites make the known error itself unsure, and five of them are complex ions, which we calculated in salts of our own choice."]}, "run_times": {"this_property": ["r²SCAN single point with electric field gradients (28 atoms, 216 k-points): 2.3 min on 4 vCPUs (Intel Xeon).", "r²SCAN single point with electric field gradients on a coarser k-mesh as a check (28 atoms, 108 k-points): 44 s on 4 vCPUs (Intel Xeon).", "r²SCAN single point (28 atoms, 216 k-points): 33 s on 16 vCPUs (AMD EPYC).", "Together these used 21 vCPU-minutes."]}}